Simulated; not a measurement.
{"formula": "PdCr2O6", "space_group": "Pnnm", "property": "refractive index and optical absorption", "method": {"name": "r²SCAN+U by independent particles, moved to HSE06's gap, without excitons, local fields, phonons or spin–orbit coupling", "program": "dft", "known_error": "We have no test on magnets, and in our tests on 54 other crystals with direct gaps over 1.2 eV, it missed the refractive index measured below the gap by 3% on average."}, "notes": ["The onsets share the error of HSE06's gap. In our tests on 44 magnetic insulators of 3d metals, HSE06 missed the measured gap, mostly an edge of absorption, by 0.7 eV on average, and was usually too wide.", "Coordinates of k are in the reciprocal axes of the conventional cell.", "The remaining notes are on the crystal's structure and ground state.", "r²SCAN+U can choose the wrong magnetic order, or give one to a crystal that really has none."], "caution": "Some of these results are doubtful; see the notes after them.", "values": {"refractive_index_at_long_wavelengths": 2.91, "electronic_permittivity": 8.46, "refractive_index_at_589_nm": 3.61, "refractive_index_at_589_nm_by_polarisation": {"along a": 3.49, "along b": 3.95, "along c": 3.36}, "birefringence_at_long_wavelengths": 0.079, "birefringence_at_589_nm": 0.593, "abbe_number": null, "onset_of_direct_absorption_at_1_per_μm_eV": 2.15, "onset_above_band_gap_eV": 0.02, "onset_of_direct_absorption_at_10_per_μm_eV": 2.21, "direct_absorption_at_589_nm_per_μm": 0, "efficiency_of_an_ideal_solar_cell_0.5_μm_thick_by_direct_absorption_percent": 19.4}, "structure": {"cell": {"a": 4.496, "b": 5.086, "c": 8.097}, "sites": [["Pd", "2a", 0, 0, 0], ["Cr", "4f", 0, 0.5, 0.1884], ["O", "4g", 0.1988, 0.3447, 0], ["O", "8h", 0.2382, 0.8257, 0.1751]], "relaxed_in": "r²SCAN+U (U = 1 eV on Cr)", "starting_structure": "a calculated one from the Alexandria database"}, "ground_state": {"method": "r²SCAN+U", "program": "dft", "energy_above_hull_meV_per_atom": 54, "magnetic_order": "antiferromagnetic"}, "notes_on_the_results": {"notes": ["Every transition is moved up by 1.36 eV, which makes the least direct gap 2.15 eV, as in HSE06. That is also its band gap, to within 0.02 eV.", "The transition across r²SCAN+U's least direct gap, at the zone-boundary point k = (0, 0, 0.5), is weak: its Kane energy 2|p|²/m is 0.09 eV, as a mean over polarisations (0.00 along a, 0.26 along b and 0.00 along c). No transition at that point up to 3.0 eV higher has a mean Kane energy of 1 eV. But absorption is strong just above that gap, so the transition across the least direct gap doesn't describe the edge.", "Some polarisation reaches 1 per μm at 2.15 eV, and at 2.29 eV all of them do, a spread of 0.13 eV. By axis, it is first reached at 2.29 eV along a, 2.15 eV along b and 2.27 eV along c.", "Up to 9 eV, the mean ε₂, smoothed, has peaks of 7.6 at 2.9 eV, 9.8 at 4.5 eV and 9.6 at 6.3 eV.", "The mean index rises by 0.0013 from 656 to 486 nm, for an Abbe number of 2044.4, which doesn't count, since the crystal absorbs at or near those wavelengths.", "Sunlight (AM1.5G) offers 11.8 mA/cm² above the band gap of 2.14 eV, of which a film 500 nm thick on a mirror, with no reflection at its front, absorbs 11.5. With only the radiative loss of a perfect absorber with that gap, a film's efficiency would be 19.4%. That is as uncertain as the absorption near the edge.", "The shift exceeds the gap that it corrects, so the strength of the absorption near the edge is uncertain. Where that absorption is strong, the index is uncertain too, even at long wavelengths. In a magnet one shift for all transitions is crude, and those within an ion's own shell, which colour many such crystals, are missing.", "The remaining notes are on the crystal's structure and ground state.", "In our tests on oxides of tetravalent or pentavalent Cr, so narrow a gap in r²SCAN with a U was typically a quarter of HSE06's. So it may be several times too narrow, though the only one that we could set against measurement was too wide."]}, "run_times": {"this_property": ["HSE06 single point with band energies (18 atoms, 54 k-points, bands at 8 k-points, spin-polarised): 75 s on 16 vCPUs (AMD EPYC).", "r²SCAN+U single point with independent-particle optics, 2 runs (18 atoms, 216 k-points, spin-polarised): 48 s (1 k-point for the optics, 53 empty bands) and 17 min (75 empty bands) on 16 vCPUs (AMD EPYC).", "Together these used 5.0 vCPU-hours."]}}